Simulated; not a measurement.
{"series": "on amorphous SiO₂ with 4.1 OH per nm²: MCl₃ binds at O–H and loses Cl as HCl", "what_changes": "the central atom M", "about": "These values are gathered from the members' own records, and the series may have further members that aren't given here. A pair of members is compared in the methods that have both. The methods disagree on it if two put it in opposite orders, each by more than any stated margin, and it's otherwise too close to tell if one is within that margin. Signs are counted likewise. A percentage is null where the mean size is within the margin. Agreement between methods doesn't show that they're right.", "quantities": [{"quantity": "the barrier from the lowest earlier minimum on the surface to the saddle, in eV", "methods_and_checks": ["Plane-wave PAW DFT on slabs in the DFT code, with no zero-point terms. A learned potential proposed the structures, r²SCAN+rVV10 converged them, and any other method is a single point on those. This sort of step missed our check against measurements. Against 4 measured apparent activation energies, of silanes with silica's OH and of water with Al–CH₃, with zero-point terms added, r²SCAN+rVV10 was off by 0.27 eV on average (31% of their mean size), and too low in 2. On the same structures the error was 0.26 eV (30%) in HSE06-D3(BJ), 0.28 eV (33%) in rev-vdW-DF2, 0.48 eV (56%) in RPBE. Of 5 differences over 0.3 eV between those cases, r²SCAN+rVV10 had the right sign in 3, and was off by 0.45 eV (55%) on average. One reference was measured in supercritical CO₂, and one is our slope through two measured rates. No barrier of a metal precursor, or on a nitride, was checked. As a rough test of energies, one molecule's ligand exchanges in r²SCAN+rVV10 released this share of a whole cycle's measured heat, which includes the film's condensation: 72% for Al₂O₃. RPBE has no dispersion term, so can put a state that dispersion binds, as it does a large adsorbed molecule, far too high. The methods' agreement is therefore also counted without it. A value “on a cluster” is a hybrid's on the slab, corrected to the named method on a cluster that is cut from it, and so isn't independent of that hybrid's."], "members": [{"member": "Al (monomer)", "note": "Its own record lists a doubt. It lies at whichever site of one amorphous patch its own search chose, so a difference from another member can be that of their sites.", "r²SCAN+rVV10": 0.7, "CCSD(T) on a cluster": 0.88, "HSE06-D3(BJ)": 0.8, "rev-vdW-DF2": 0.69, "RPBE": 0.8, "ωB97M-V": 0.82}, {"member": "B", "note": "It lies at whichever site of one amorphous patch its own search chose, so a difference from another member can be that of their sites.", "r²SCAN+rVV10": 0.3, "CCSD(T) on a cluster": 0.41, "HSE06-D3(BJ)": 0.38, "rev-vdW-DF2": 0.3, "RPBE": 0.35, "ωB97M-V": 0.37}], "agreement": {"margin": 0.03, "all methods but CCSD(T) on a cluster and RPBE": {"on_each_member's_sign": {"agree": 2, "disagree": 0}, "on_each_pair's_order": {"agree": 1, "disagree": 0}}, "all methods": {"on_each_member's_sign": {"agree": 2, "disagree": 0}, "on_each_pair's_order": {"agree": 1, "disagree": 0}}, "HSE06-D3(BJ) against r²SCAN+rVV10": {"on_each_member's_sign": {"agree": 2, "disagree": 0}, "on_each_pair's_order": {"agree": 1, "disagree": 0}, "mean_difference": 0.09, "mean_absolute_difference_as_percent_of_the_mean_size": 18.0, "mean_absolute_difference_in_changes_between_members_as_percent_of_their_mean_size": 5.0}, "rev-vdW-DF2 against r²SCAN+rVV10": {"on_each_member's_sign": {"agree": 2, "disagree": 0}, "on_each_pair's_order": {"agree": 1, "disagree": 0}, "mean_difference": -0.005, "mean_absolute_difference_as_percent_of_the_mean_size": 1.0, "mean_absolute_difference_in_changes_between_members_as_percent_of_their_mean_size": 2.5}, "ωB97M-V against r²SCAN+rVV10": {"on_each_member's_sign": {"agree": 2, "disagree": 0}, "on_each_pair's_order": {"agree": 1, "disagree": 0}, "mean_difference": 0.095, "mean_absolute_difference_as_percent_of_the_mean_size": 19.0, "mean_absolute_difference_in_changes_between_members_as_percent_of_their_mean_size": 12.5}, "CCSD(T) on a cluster against r²SCAN+rVV10": {"on_each_member's_sign": {"agree": 2, "disagree": 0}, "on_each_pair's_order": {"agree": 1, "disagree": 0}, "mean_difference": 0.145, "mean_absolute_difference_as_percent_of_the_mean_size": 29.0, "mean_absolute_difference_in_changes_between_members_as_percent_of_their_mean_size": 17.5}, "RPBE against r²SCAN+rVV10": {"on_each_member's_sign": {"agree": 2, "disagree": 0}, "on_each_pair's_order": {"agree": 1, "disagree": 0}, "mean_difference": 0.075, "mean_absolute_difference_as_percent_of_the_mean_size": 15.0, "mean_absolute_difference_in_changes_between_members_as_percent_of_their_mean_size": 12.5}}}, {"quantity": "the largest rise on the whole way from the reactants to the products, any desorption included, in eV", "methods_and_checks": ["Plane-wave PAW DFT on slabs in the DFT code, with no zero-point terms. A learned potential proposed the structures, r²SCAN+rVV10 converged them, and any other method is a single point on those. This sort of step missed our check against measurements. Against 4 measured apparent activation energies, of silanes with silica's OH and of water with Al–CH₃, with zero-point terms added, r²SCAN+rVV10 was off by 0.27 eV on average (31% of their mean size), and too low in 2. On the same structures the error was 0.26 eV (30%) in HSE06-D3(BJ), 0.28 eV (33%) in rev-vdW-DF2, 0.48 eV (56%) in RPBE. Of 5 differences over 0.3 eV between those cases, r²SCAN+rVV10 had the right sign in 3, and was off by 0.45 eV (55%) on average. One reference was measured in supercritical CO₂, and one is our slope through two measured rates. No barrier of a metal precursor, or on a nitride, was checked. As a rough test of energies, one molecule's ligand exchanges in r²SCAN+rVV10 released this share of a whole cycle's measured heat, which includes the film's condensation: 72% for Al₂O₃. RPBE has no dispersion term, so can put a state that dispersion binds, as it does a large adsorbed molecule, far too high. The methods' agreement is therefore also counted without it. A value “on a cluster” is a hybrid's on the slab, corrected to the named method on a cluster that is cut from it, and so isn't independent of that hybrid's."], "members": [{"member": "Al (monomer)", "note": "Its own record lists a doubt. It lies at whichever site of one amorphous patch its own search chose, so a difference from another member can be that of their sites.", "r²SCAN+rVV10": 0.96, "CCSD(T) on a cluster": 0.88, "HSE06-D3(BJ)": 1.01, "rev-vdW-DF2": 0.9, "RPBE": 0.8, "ωB97M-V": 0.88}, {"member": "B", "note": "It lies at whichever site of one amorphous patch its own search chose, so a difference from another member can be that of their sites.", "r²SCAN+rVV10": 0.4, "CCSD(T) on a cluster": 0.41, "HSE06-D3(BJ)": 0.4, "rev-vdW-DF2": 0.33, "RPBE": 0.4, "ωB97M-V": 0.37}], "agreement": {"margin": 0.03, "all methods but CCSD(T) on a cluster and RPBE": {"on_each_member's_sign": {"agree": 2, "disagree": 0}, "on_each_pair's_order": {"agree": 1, "disagree": 0}}, "all methods": {"on_each_member's_sign": {"agree": 2, "disagree": 0}, "on_each_pair's_order": {"agree": 1, "disagree": 0}}, "HSE06-D3(BJ) against r²SCAN+rVV10": {"on_each_member's_sign": {"agree": 2, "disagree": 0}, "on_each_pair's_order": {"agree": 1, "disagree": 0}, "mean_difference": 0.025, "mean_absolute_difference_as_percent_of_the_mean_size": 3.7, "mean_absolute_difference_in_changes_between_members_as_percent_of_their_mean_size": 8.9}, "rev-vdW-DF2 against r²SCAN+rVV10": {"on_each_member's_sign": {"agree": 2, "disagree": 0}, "on_each_pair's_order": {"agree": 1, "disagree": 0}, "mean_difference": -0.065, "mean_absolute_difference_as_percent_of_the_mean_size": 9.6, "mean_absolute_difference_in_changes_between_members_as_percent_of_their_mean_size": 1.8}, "ωB97M-V against r²SCAN+rVV10": {"on_each_member's_sign": {"agree": 2, "disagree": 0}, "on_each_pair's_order": {"agree": 1, "disagree": 0}, "mean_difference": -0.055, "mean_absolute_difference_as_percent_of_the_mean_size": 8.1, "mean_absolute_difference_in_changes_between_members_as_percent_of_their_mean_size": 8.9}, "CCSD(T) on a cluster against r²SCAN+rVV10": {"on_each_member's_sign": {"agree": 2, "disagree": 0}, "on_each_pair's_order": {"agree": 1, "disagree": 0}, "mean_difference": -0.035, "mean_absolute_difference_as_percent_of_the_mean_size": 6.6, "mean_absolute_difference_in_changes_between_members_as_percent_of_their_mean_size": 16.1}, "RPBE against r²SCAN+rVV10": {"on_each_member's_sign": {"agree": 2, "disagree": 0}, "on_each_pair's_order": {"agree": 1, "disagree": 0}, "mean_difference": -0.08, "mean_absolute_difference_as_percent_of_the_mean_size": 11.8, "mean_absolute_difference_in_changes_between_members_as_percent_of_their_mean_size": 28.6}}}, {"quantity": "the saddle's energy from the gas, in eV", "methods_and_checks": ["Plane-wave PAW DFT on slabs in the DFT code, with no zero-point terms. A learned potential proposed the structures, r²SCAN+rVV10 converged them, and any other method is a single point on those. This sort of step missed our check against measurements. Against 4 measured apparent activation energies, of silanes with silica's OH and of water with Al–CH₃, with zero-point terms added, r²SCAN+rVV10 was off by 0.27 eV on average (31% of their mean size), and too low in 2. On the same structures the error was 0.26 eV (30%) in HSE06-D3(BJ), 0.28 eV (33%) in rev-vdW-DF2, 0.48 eV (56%) in RPBE. Of 5 differences over 0.3 eV between those cases, r²SCAN+rVV10 had the right sign in 3, and was off by 0.45 eV (55%) on average. One reference was measured in supercritical CO₂, and one is our slope through two measured rates. No barrier of a metal precursor, or on a nitride, was checked. As a rough test of energies, one molecule's ligand exchanges in r²SCAN+rVV10 released this share of a whole cycle's measured heat, which includes the film's condensation: 72% for Al₂O₃. RPBE has no dispersion term, so can put a state that dispersion binds, as it does a large adsorbed molecule, far too high. The methods' agreement is therefore also counted without it. A value “on a cluster” is a hybrid's on the slab, corrected to the named method on a cluster that is cut from it, and so isn't independent of that hybrid's."], "members": [{"member": "Al (monomer)", "note": "Its own record lists a doubt. It lies at whichever site of one amorphous patch its own search chose, so a difference from another member can be that of their sites.", "r²SCAN+rVV10": -1.21, "CCSD(T) on a cluster": -0.95, "HSE06-D3(BJ)": -1.13, "rev-vdW-DF2": -1.0, "RPBE": -0.08, "ωB97M-V": -1.01}, {"member": "B", "note": "It lies at whichever site of one amorphous patch its own search chose, so a difference from another member can be that of their sites.", "r²SCAN+rVV10": -0.54, "CCSD(T) on a cluster": -0.36, "HSE06-D3(BJ)": -0.5, "rev-vdW-DF2": -0.41, "RPBE": 0.4, "ωB97M-V": -0.43}], "agreement": {"margin": 0.03, "all methods but CCSD(T) on a cluster and RPBE": {"on_each_member's_sign": {"agree": 2, "disagree": 0}, "on_each_pair's_order": {"agree": 1, "disagree": 0}}, "all methods": {"on_each_member's_sign": {"agree": 1, "disagree": 1}, "on_each_pair's_order": {"agree": 1, "disagree": 0}}, "HSE06-D3(BJ) against r²SCAN+rVV10": {"on_each_member's_sign": {"agree": 2, "disagree": 0}, "on_each_pair's_order": {"agree": 1, "disagree": 0}, "mean_difference": 0.06, "mean_absolute_difference_as_percent_of_the_mean_size": 6.9, "mean_absolute_difference_in_changes_between_members_as_percent_of_their_mean_size": 6.0}, "rev-vdW-DF2 against r²SCAN+rVV10": {"on_each_member's_sign": {"agree": 2, "disagree": 0}, "on_each_pair's_order": {"agree": 1, "disagree": 0}, "mean_difference": 0.17, "mean_absolute_difference_as_percent_of_the_mean_size": 19.4, "mean_absolute_difference_in_changes_between_members_as_percent_of_their_mean_size": 11.9}, "ωB97M-V against r²SCAN+rVV10": {"on_each_member's_sign": {"agree": 2, "disagree": 0}, "on_each_pair's_order": {"agree": 1, "disagree": 0}, "mean_difference": 0.155, "mean_absolute_difference_as_percent_of_the_mean_size": 17.7, "mean_absolute_difference_in_changes_between_members_as_percent_of_their_mean_size": 13.4}, "CCSD(T) on a cluster against r²SCAN+rVV10": {"on_each_member's_sign": {"agree": 2, "disagree": 0}, "on_each_pair's_order": {"agree": 1, "disagree": 0}, "mean_difference": 0.22, "mean_absolute_difference_as_percent_of_the_mean_size": 25.1, "mean_absolute_difference_in_changes_between_members_as_percent_of_their_mean_size": 11.9}, "RPBE against r²SCAN+rVV10": {"on_each_member's_sign": {"agree": 1, "disagree": 1}, "on_each_pair's_order": {"agree": 1, "disagree": 0}, "mean_difference": 1.03, "mean_absolute_difference_as_percent_of_the_mean_size": 118.3, "mean_absolute_difference_in_changes_between_members_as_percent_of_their_mean_size": 28.4}}}, {"quantity": "the adsorption energy, in eV", "methods_and_checks": ["Plane-wave PAW DFT on slabs in the DFT code, with no zero-point terms. A learned potential proposed the structures, r²SCAN+rVV10 converged them, and any other method is a single point on those. This sort of step missed our check against measurements. Against 4 measured apparent activation energies, of silanes with silica's OH and of water with Al–CH₃, with zero-point terms added, r²SCAN+rVV10 was off by 0.27 eV on average (31% of their mean size), and too low in 2. On the same structures the error was 0.26 eV (30%) in HSE06-D3(BJ), 0.28 eV (33%) in rev-vdW-DF2, 0.48 eV (56%) in RPBE. Of 5 differences over 0.3 eV between those cases, r²SCAN+rVV10 had the right sign in 3, and was off by 0.45 eV (55%) on average. One reference was measured in supercritical CO₂, and one is our slope through two measured rates. No barrier of a metal precursor, or on a nitride, was checked. As a rough test of energies, one molecule's ligand exchanges in r²SCAN+rVV10 released this share of a whole cycle's measured heat, which includes the film's condensation: 72% for Al₂O₃. RPBE has no dispersion term, so can put a state that dispersion binds, as it does a large adsorbed molecule, far too high. The methods' agreement is therefore also counted without it. A value “on a cluster” is a hybrid's on the slab, corrected to the named method on a cluster that is cut from it, and so isn't independent of that hybrid's."], "members": [{"member": "Al (monomer)", "note": "Its own record lists a doubt. It lies at whichever site of one amorphous patch its own search chose, so a difference from another member can be that of their sites.", "r²SCAN+rVV10": -1.9, "CCSD(T) on a cluster": -1.82, "HSE06-D3(BJ)": -1.93, "rev-vdW-DF2": -1.69, "RPBE": -0.88, "ωB97M-V": -1.83}, {"member": "B", "note": "It lies at whichever site of one amorphous patch its own search chose, so a difference from another member can be that of their sites.", "r²SCAN+rVV10": -0.84, "CCSD(T) on a cluster": -0.77, "HSE06-D3(BJ)": -0.87, "rev-vdW-DF2": -0.71, "RPBE": 0.06, "ωB97M-V": -0.8}], "agreement": {"margin": 0.03, "all methods but CCSD(T) on a cluster and RPBE": {"on_each_member's_sign": {"agree": 2, "disagree": 0}, "on_each_pair's_order": {"agree": 1, "disagree": 0}}, "all methods": {"on_each_member's_sign": {"agree": 1, "disagree": 1}, "on_each_pair's_order": {"agree": 1, "disagree": 0}}, "HSE06-D3(BJ) against r²SCAN+rVV10": {"on_each_member's_sign": {"agree": 2, "disagree": 0}, "on_each_pair's_order": {"agree": 1, "disagree": 0}, "mean_difference": -0.03, "mean_absolute_difference_as_percent_of_the_mean_size": 2.2, "mean_absolute_difference_in_changes_between_members_as_percent_of_their_mean_size": 0.0}, "rev-vdW-DF2 against r²SCAN+rVV10": {"on_each_member's_sign": {"agree": 2, "disagree": 0}, "on_each_pair's_order": {"agree": 1, "disagree": 0}, "mean_difference": 0.17, "mean_absolute_difference_as_percent_of_the_mean_size": 12.4, "mean_absolute_difference_in_changes_between_members_as_percent_of_their_mean_size": 7.5}, "ωB97M-V against r²SCAN+rVV10": {"on_each_member's_sign": {"agree": 2, "disagree": 0}, "on_each_pair's_order": {"agree": 1, "disagree": 0}, "mean_difference": 0.055, "mean_absolute_difference_as_percent_of_the_mean_size": 4.0, "mean_absolute_difference_in_changes_between_members_as_percent_of_their_mean_size": 2.8}, "CCSD(T) on a cluster against r²SCAN+rVV10": {"on_each_member's_sign": {"agree": 2, "disagree": 0}, "on_each_pair's_order": {"agree": 1, "disagree": 0}, "mean_difference": 0.075, "mean_absolute_difference_as_percent_of_the_mean_size": 5.5, "mean_absolute_difference_in_changes_between_members_as_percent_of_their_mean_size": 0.9}, "RPBE against r²SCAN+rVV10": {"on_each_member's_sign": {"agree": 1, "disagree": 1}, "on_each_pair's_order": {"agree": 1, "disagree": 0}, "mean_difference": 0.96, "mean_absolute_difference_as_percent_of_the_mean_size": 70.1, "mean_absolute_difference_in_changes_between_members_as_percent_of_their_mean_size": 11.3}}}, {"quantity": "the reaction energy, in eV", "methods_and_checks": ["Plane-wave PAW DFT on slabs in the DFT code, with no zero-point terms. A learned potential proposed the structures, r²SCAN+rVV10 converged them, and any other method is a single point on those. This sort of step missed our check against measurements. Against 4 measured apparent activation energies, of silanes with silica's OH and of water with Al–CH₃, with zero-point terms added, r²SCAN+rVV10 was off by 0.27 eV on average (31% of their mean size), and too low in 2. On the same structures the error was 0.26 eV (30%) in HSE06-D3(BJ), 0.28 eV (33%) in rev-vdW-DF2, 0.48 eV (56%) in RPBE. Of 5 differences over 0.3 eV between those cases, r²SCAN+rVV10 had the right sign in 3, and was off by 0.45 eV (55%) on average. One reference was measured in supercritical CO₂, and one is our slope through two measured rates. No barrier of a metal precursor, or on a nitride, was checked. As a rough test of energies, one molecule's ligand exchanges in r²SCAN+rVV10 released this share of a whole cycle's measured heat, which includes the film's condensation: 72% for Al₂O₃. RPBE has no dispersion term, so can put a state that dispersion binds, as it does a large adsorbed molecule, far too high. The methods' agreement is therefore also counted without it. A value “on a cluster” is a hybrid's on the slab, corrected to the named method on a cluster that is cut from it, and so isn't independent of that hybrid's."], "members": [{"member": "Al (monomer)", "note": "Its own record lists a doubt. It lies at whichever site of one amorphous patch its own search chose, so a difference from another member can be that of their sites.", "r²SCAN+rVV10": -1.38, "HSE06-D3(BJ)": -1.36, "rev-vdW-DF2": -1.22, "RPBE": -0.68, "ωB97M-V": -1.35}, {"member": "B", "note": "It lies at whichever site of one amorphous patch its own search chose, so a difference from another member can be that of their sites.", "r²SCAN+rVV10": -0.67, "HSE06-D3(BJ)": -0.72, "rev-vdW-DF2": -0.63, "RPBE": -0.26, "ωB97M-V": -0.72}], "agreement": {"margin": 0.03, "all methods but RPBE": {"on_each_member's_sign": {"agree": 2, "disagree": 0}, "on_each_pair's_order": {"agree": 1, "disagree": 0}}, "all methods": {"on_each_member's_sign": {"agree": 2, "disagree": 0}, "on_each_pair's_order": {"agree": 1, "disagree": 0}}, "HSE06-D3(BJ) against r²SCAN+rVV10": {"on_each_member's_sign": {"agree": 2, "disagree": 0}, "on_each_pair's_order": {"agree": 1, "disagree": 0}, "mean_difference": -0.015, "mean_absolute_difference_as_percent_of_the_mean_size": 3.4, "mean_absolute_difference_in_changes_between_members_as_percent_of_their_mean_size": 9.9}, "rev-vdW-DF2 against r²SCAN+rVV10": {"on_each_member's_sign": {"agree": 2, "disagree": 0}, "on_each_pair's_order": {"agree": 1, "disagree": 0}, "mean_difference": 0.1, "mean_absolute_difference_as_percent_of_the_mean_size": 9.8, "mean_absolute_difference_in_changes_between_members_as_percent_of_their_mean_size": 16.9}, "ωB97M-V against r²SCAN+rVV10": {"on_each_member's_sign": {"agree": 2, "disagree": 0}, "on_each_pair's_order": {"agree": 1, "disagree": 0}, "mean_difference": -0.01, "mean_absolute_difference_as_percent_of_the_mean_size": 3.9, "mean_absolute_difference_in_changes_between_members_as_percent_of_their_mean_size": 11.3}, "RPBE against r²SCAN+rVV10": {"on_each_member's_sign": {"agree": 2, "disagree": 0}, "on_each_pair's_order": {"agree": 1, "disagree": 0}, "mean_difference": 0.555, "mean_absolute_difference_as_percent_of_the_mean_size": 54.1, "mean_absolute_difference_in_changes_between_members_as_percent_of_their_mean_size": 40.8}}}]}